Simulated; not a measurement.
{"formula": "CaCO3", "space_group": "Pnma", "property": "the electronic and static permittivities, Born charges and optical vibrations at Γ", "method": {"name": "the dielectric response, starting from the crystal as relaxed in PBEsol", "program": "our DFT code", "run_in": "PBEsol", "as_run": ["Our DFT code calculated the response to a field and the vibrations at Γ by perturbation theory in PBEsol, for the relaxed crystal."], "by_quantity": ["birefringence: PBEsol, of the electrons alone, at long wavelengths; in size", "refractive index: PBEsol, of the electrons alone, at long wavelengths"], "in_general": "Perturbation theory gives the electronic permittivity and, except in most magnets, the Born charges. Where it can't take the ground state's functional, another stands in. Harmonic vibrations give the ions' part. Against measurements, r²SCAN's electronic permittivity was typically 5% off (HSE06's 2%), at worst 31% high or 66% low, and the top frequency 3%. Across 120 crystals, r²SCAN's static permittivity was typically 4% off below 20, and 21% above. Our DFT code gives the electrons' response and force constants. A repeat uses VASP. Our own scripts take slopes where runs give only forces or Berry phases, impose symmetry and sum rules, find the modes, and apply Gonze and Lee's formulas."}, "notes": ["Our DFT code calculated the response to a field and the vibrations at Γ by perturbation theory in PBEsol, for the relaxed crystal."], "values": {"electronic_permittivity": 2.95, "static_permittivity": 10.4, "refractive_index": 1.719, "birefringence": 0.176, "lowest_optical_vibration_at_Γ_in_cm⁻¹": 83, "highest_vibration_at_Γ_without_the_longitudinal_shift_in_cm⁻¹": 1569, "highest_vibration_at_Γ_with_the_longitudinal_shift_in_cm⁻¹": 1579}, "structure": {"cell": {"a": 5.663, "b": 4.941, "c": 7.925}, "sites": [["Ca", "4c", 0.2405, 0.25, 0.0847], ["C", "4c", 0.0864, 0.25, 0.7379], ["O", "4c", 0.0968, 0.25, 0.5762], ["O", "8d", 0.0887, 0.0244, 0.8202]], "relaxed_in": "PBEsol", "starting_structure": "a measured one from the Crystallography Open Database"}, "notes_on_the_results": {"notes": ["Electronic permittivity ε∞, with the ions held: 2.56 along a, 3.15 along b and 3.15 along c, with a mean of 2.95. Well below the gap and above the vibrations, the mean gives a refractive index of 1.719, and the birefringence is 0.176.", "Born charges in e, as means over directions: Ca +2.52, C +2.01 (principal values +0.41, +2.77 and +2.86), O1 −1.49 (principal values −2.31, −1.24 and −0.91), O2 −1.52 (principal values −2.35, −1.31 and −0.91).", "Static permittivity, with the ions free and the cell held: 7.54 along a, 14.5 along b and 9.21 along c, with a mean of 10.4. Of the 7.45 that the ions add to the mean, 2.13 comes from the vibration at 203 cm⁻¹ (kinetic energy 51% Ca and 44% O), 1.48 from that at 202 cm⁻¹ (59% Ca and 32% O) and 1.47 from that at 83 cm⁻¹ (91% O). The polar vibrations' mean frequency, weighted by what each adds and taken over inverse squares, is 147 cm⁻¹.", "Optical vibrations at Γ, without the longitudinal shift, run from 83 to 1569 cm⁻¹, and number 57. The lowest one's kinetic energy is 91% O, and the highest one's 71% C and 29% O. With the field that a long polar wave brings, the highest frequency in any direction is 1579 cm⁻¹."]}, "run_times": {"this_calculation": ["Our DFT code, PBEsol DFPT Γ-point phonons, permittivity and Born charges with their ground state (20 atoms, 54 k-points): 99 s on 16 vCPUs (Intel Xeon)."]}}